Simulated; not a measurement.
{"formula": "CdZn7Se8", "space_group": "F-43m", "property": "point defect", "of": {"defect": "In on Cd's site"}, "method": {"name": "r²SCAN supercell at one k-point, searched from several starting structures in PBEsol, corrected for its size, and set against HSE06's band edges", "program": "VASP 6.6.1, with our DFT code for the band edges and the permittivity, and pydefect 0.10.1 for the correction", "known_error": "Twenty donors' levels were 0.15 eV from measured ones on average, but the seven deeper than 0.1 eV were 0.4 off and the worst 1.4; formation energies were 0.5 eV off for Schottky and Frenkel pairs, nearly all in halides, and a like calculation of neutral oxygen vacancies was 0.8 eV off."}, "notes": ["Charges from +1 to −1 were calculated, in a supercell of 64 atoms whose images lie 11.5 Å apart. There, at one mean-value k-point, away from Γ, VASP relaxed ten defect structures with PBEsol, and then, with r²SCAN, the best at each charge that the defect held. A relaxation stops, often at its first step in the second functional, once it is predicted to gain under 4 meV more in the first or 8 meV in the second, and that gain is counted. One that runs out of steps may have up to 50 meV left. The size correction (after Kumagai and Oba) uses a static permittivity of 9.6.", "A DX centre isn't ruled out, since the search has missed that deep state of charge −1 in other such donors. Only the nearest neighbours are listed, so longer bonds may be left out.", "The remaining notes are on the crystal's structure and ground state.", "The gap in r²SCAN is typically 20 to 30% too narrow, by our tests."], "caution": "Some of these results are doubtful; see the notes after them.", "values": {"host_band_gap_eV": 2.21, "stable_charges": [1, 0], "further_charges_may_be_stable": true, "transition_levels": [{"charges": "+1/0", "above_valence_band_eV": 2.19, "below_conduction_band_eV": 0.02, "kind": "shallow donor"}], "formation_energy_with_fermi_level_at_valence_band_top_eV": {"+1": -1.35, "0": 0.84}, "formation_energy_with_fermi_level_in_mid_gap_eV": -0.24, "growth_for_these_energies": {"favours_the_defect": "most", "chemical_potentials_from_elements_at_0_K_eV": {"In": 0.0, "Cd": -0.17}, "in_equilibrium_with": ["the phases into which the crystal would decompose, in its place", "solid ZnSe from the Materials Project", "solid InSe from the Materials Project"]}}, "structure": {"cell": {"a": 11.452}, "sites": [["Cd", "4a", 0, 0, 0], ["Zn", "4b", 0.5, 0.5, 0.5], ["Zn", "24g", 0.0007, 0.25, 0.25], ["Se", "16e", 0.3749, 0.3749, 0.3749], ["Se", "16e", 0.8692, 0.8692, 0.8692]], "relaxed_in": "r²SCAN", "starting_structure": "an ordered model of a disordered alloy, made by putting other elements into a structure from the Materials Project or the Crystallography Open Database and relaxing it with the learned potential PET-OMat"}, "ground_state": {"method": "r²SCAN", "program": "our DFT code", "energy_above_hull_meV_per_atom": 12, "magnetic_order": "none"}, "notes_on_the_results": {"notes": ["Aligned by the mean electrostatic potential, HSE06's valence-band top lies 0.32 eV below r²SCAN's, and its conduction-band bottom 0.22 eV above r²SCAN's, whose gap is 1.67 eV with the supercell's settings. Unless it is said below, a deep level stays put while those edges move, so its depth changes by that edge's shift.", "The level (+1/0) is shallow: no deeper state of its electron was found by a search that began in PBEsol, and a hydrogen-like model with a calculated band mass of 0.13 free-electron masses binds it by roughly 0.02 eV.", "At a charge of +1, it has 4 Se at 2.58 Å, where Cd had 4 Se at 2.60 Å.", "These energies put the crystal 12 meV per atom above its competing phases of other formulas, which is within the functional's error, so it is taken as level with them, which narrows the chemical potentials' range or fixes them.", "With the Fermi level at the valence-band top, the formation energy is 3.90 eV at a charge of −1. By these runs that charge is never stable, and in a larger cell the defect may not keep it.", "With the Fermi level less than 1.35 eV above the valence-band top its energy is below zero, so it would form until it had pushed the Fermi level back."]}, "run_times": {"this_property": ["Our DFT code, r²SCAN single point (16 atoms, 3×3×3 k-mesh): 6 s on 4 vCPUs (AMD EPYC).", "Our DFT code, HSE06 single point (16 atoms, 3×3×3 k-mesh): 28 s on 16 vCPUs (AMD EPYC).", "Our DFT code, r²SCAN single point with band energies (16 atoms, 4×4×4 k-mesh, bands at 4 k-points): 8 s on 4 vCPUs (AMD EPYC).", "Our DFT code, r²SCAN DFPT Γ-point phonons, permittivity and Born charges with their ground state (16 atoms, 4×4×4 k-mesh, 4×4×4 k-mesh for the density and further k-points of its own for the field's response): 78 s on 16 vCPUs (AMD EPYC).", "pydefect, finite-size charge corrections, 12 runs: 2 to 3 s each on 4 vCPUs, summing to 26 s.", "Its runs, timed or not, include those on the perfect crystal, and any on an element, but not those behind its hull of competing phases."]}}